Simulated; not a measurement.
{"material": "amorphous SiO₂/largely crystalline HfO₂ with an oxide layer of 50% Dy and 50% Lu", "family": "dipole layers between amorphous silica and largely crystalline hafnia", "design": {"dopant": "Lu", "codopant": "Dy", "share": 50}, "added_cations_1e14_per_cm2": {"Dy": 3.63, "Lu": 3.63}, "method": "Learned potentials made this structure. NEP89 quenched the two films, and PET-MAD relaxed them, and then, with every mass set to 25 u, melted the middle of the stack at 5000 K, held it at 3200 K for 4.5 ps, cooled it to 1400 K in 9 ps and then to 100 K, and relaxed it. r²SCAN in our DFT code at 500 eV (PAW, Γ point, dipole correction) then relaxed it for up to 12 steps, towards 0.12 eV/Å. Atoms tagged 0 stayed where the potentials put them, and those tagged 2 moved as one body. The undoped stacks' and crystalline oxides' values were calculated beforehand in our DFT code, with the same PAW files. A threshold shift is the vacuum step of a blank, which is the same stack with a layer of HfO₂, less this stack's. The learned potential is poor for open 4f shells, so it melted Y in place of Dy, and only the DFT relaxation tells the two apart. There Dy is trivalent, with its 4f electrons held in the core, so their levels are left out of the gap.", "check_against_measurements": "This method missed its check: for six elements, differences between mean shifts were 0.32 V off, where 0.25 was allowed and predicting no change gives 0.44. That supports a large change's direction, and not its size. The other quantities are unchecked. Measured with Dy alone, in other stacks: about −0.25 V from a 1 nm cap, of which an unknown share reached the interface (Van Elshocht et al., Journal of Vacuum Science and Technology B 27, 209, 2009). No measured shift was compared for Lu.", "limits": "There is no silicon channel, gate metal or fixed charge, and the layer was put at the interface by hand. The potentials have no explicit long-range electrostatics. PET-MAD's energies favour large dipoles more than r²SCAN's do, so it probably exaggerates differences between layers. The slab's free faces can set its gap. The melt's height is fixed by an assumed volume for each oxide, which the added thickness mostly repeats.", "note": "This is one small glass. Its step scatters from glass to glass by 0.6 to 1.2 V, depending on the layer, so only the mean of many is a prediction. A state's shares are as our DFT code divides it among the atoms, and another division would give other shares.", "caution": "Some of these results are doubtful; see the notes after them.", "zero_of_the_shifts": "The blank only adds HfO₂ to HfO₂, which should shift nothing, yet its vacuum step lies 0.26 ± 0.05 V from that of the stack with no layer, for an unknown cause. So the zero of these shifts is unsure by about that much, and those from the blank were mostly more negative than the measured ones.", "threshold_shift_of_all_cells_V": {"mean": -0.386, "standard_error": 0.072, "cells": 128, "mean_from_the_stack_with_no_layer": -0.121}, "r2SCAN": {"vacuum_step_hafnia_less_silica_eV": -1.727, "slab_gap_eV": 4.12, "highest_filled_state_shares": {"Si": 0.02, "O": 0.93, "Hf": 0.01, "Lu": 0.03, "Dy": 0.0}, "lowest_empty_state_shares": {"Si": 0.0, "O": 0.39, "Hf": 0.6, "Lu": 0.0, "Dy": 0.0}, "threshold_shift_V": 0.354, "largest_force_left_eV_per_angstrom": 0.116, "dopants": {"Dy": {"effective_coordination_number": 5.69, "oxygen_bond_angstrom": 2.291, "share_of_its_oxygens_on_Si": 0.43, "share_of_its_oxygens_on_Hf": 0.7}, "Lu": {"effective_coordination_number": 4.85, "oxygen_bond_angstrom": 2.193, "share_of_its_oxygens_on_Si": 0.74, "share_of_its_oxygens_on_Hf": 0.37}}, "Si_O_Si_bridges": 38, "oxygens_on_one_Si": 20, "O_O_bonds": 0}, "structure_from_the_learned_potentials": {"cell_angstrom": [10.5, 10.5, 29.0], "elements": "Si Si Si O Si O Si O O O O Si Si Si Si O O Si O Si Si O O Si O Si O O Si O O Si O Si O Si Si O Si Si Si O O O O O O O O Si O O O O Si O O O O O O O O O O O O O O O O O O Hf Hf O O O O O O O O O Hf O O O O O O O O Hf O O O Hf O Hf O O Hf O Hf Hf Hf O O O Hf O O Hf Hf O O Hf O O Hf Hf O O O Hf Hf O O Hf Hf O Hf O O O O Hf Hf O O Hf O O O O O O Lu Dy O Dy O O O O O O O Lu Dy Dy Lu Lu", "tags": "10111100011101110101110110100110100001000111000001010100100100000101011121111211211122212221211122121122112222222211222211212111121121211212122111111111111111111111", "positions_angstrom": [[5.761, 7.176, 11.327], [4.583, 10.281, 6.144], [4.627, 5.402, 14.994], [0.351, 0.392, 11.64], [3.143, 5.672, 11.178], [8.432, 3.764, 10.08], [7.96, 3.932, 8.529], [3.571, 0.845, 5.386], [2.392, 4.998, 7.648], [0.452, 1.8, 15.983], [5.931, 6.994, 9.718], [7.746, 8.337, 16.769], [2.43, 1.911, 5.902], [5.222, 9.485, 13.332], [4.624, 3.241, 10.368], [2.886, 1.058, 9.912], [4.439, 0.126, 7.746], [8.62, 3.255, 11.591], [9.932, 1.533, 7.402], [8.731, 7.671, 11.815], [9.838, 10.118, 10.714], [5.275, 8.581, 11.947], [4.771, 2.489, 8.924], [7.311, 1.276, 13.587], [6.015, 5.671, 14.182], [3.667, 1.329, 8.548], [3.073, 6.522, 9.793], [2.744, 3.464, 5.474], [8.448, 7.494, 6.7], [9.689, 2.948, 18.023], [4.042, 0.052, 13.057], [3.612, 7.319, 6.431], [3.165, 4.087, 10.613], [7.721, 10.218, 5.962], [0.664, 5.128, 5.782], [2.115, 6.365, 8.479], [6.062, 6.389, 8.169], [10.196, 3.065, 11.855], [2.249, 4.91, 6.023], [8.604, 1.15, 8.256], [9.87, 1.815, 5.798], [4.573, 2.451, 11.824], [0.667, 6.348, 9.124], [0.155, 8.968, 9.867], [9.361, 3.34, 5.461], [0.924, 1.578, 5.333], [7.606, 2.42, 8.071], [9.434, 7.773, 7.978], [8.337, 8.736, 5.66], [10.121, 7.526, 9.367], [4.711, 6.505, 7.309], [5.893, 4.156, 10.618], [7.852, 10.403, 7.575], [8.699, 9.267, 11.543], [9.651, 4.77, 6.204], [9.295, 4.494, 7.777], [9.106, 6.911, 10.446], [6.132, 10.405, 5.617], [3.072, 6.178, 5.374], [10.34, 5.002, 14.647], [4.128, 8.732, 5.844], [7.008, 7.414, 7.394], [8.808, 6.131, 5.87], [6.715, 4.896, 8.159], [2.352, 7.602, 7.44], [2.054, 5.924, 12.311], [8.712, 0.802, 5.219], [4.648, 6.046, 11.834], [2.51, 1.845, 7.53], [9.075, 0.707, 9.736], [7.456, 5.686, 18.975], [9.695, 7.236, 13.043], [8.614, 1.667, 23.708], [3.268, 10.378, 19.534], [6.181, 9.742, 18.72], [3.334, 3.099, 17.495], [1.963, 1.802, 19.145], [8.584, 3.418, 21.754], [4.418, 5.363, 20.03], [7.917, 7.727, 15.34], [0.93, 8.653, 23.781], [3.728, 6.953, 18.061], [8.624, 1.456, 14.602], [7.309, 0.894, 19.268], [4.739, 5.155, 22.238], [8.618, 8.66, 23.717], [8.581, 10.406, 21.762], [2.113, 8.675, 19.517], [5.858, 3.409, 21.941], [3.368, 1.66, 23.72], [8.587, 6.917, 21.752], [4.438, 1.606, 20.181], [0.614, 6.912, 21.952], [3.721, 3.347, 19.476], [0.642, 6.782, 18.765], [2.013, 4.595, 19.551], [3.37, 8.65, 23.708], [7.328, 6.908, 23.334], [9.843, 1.694, 20.222], [9.994, 5.164, 22.239], [7.397, 2.443, 17.027], [7.614, 9.982, 16.926], [7.323, 3.413, 23.334], [3.335, 6.889, 21.76], [9.06, 6.894, 19.528], [8.973, 10.339, 19.73], [9.994, 8.658, 22.251], [3.329, 10.412, 21.763], [3.33, 3.4, 21.754], [3.368, 5.146, 23.714], [9.995, 1.661, 22.246], [0.928, 1.661, 23.776], [0.925, 5.161, 23.772], [7.326, 10.41, 23.342], [5.554, 5.888, 18.35], [3.351, 6.389, 15.04], [0.606, 3.411, 21.955], [2.079, 10.407, 23.351], [6.179, 8.656, 23.766], [0.608, 10.408, 21.968], [2.175, 1.482, 16.965], [2.536, 6.656, 19.65], [6.173, 5.16, 23.763], [9.088, 7.815, 17.628], [8.615, 5.168, 23.705], [0.429, 3.299, 19.521], [8.968, 1.308, 16.71], [10.02, 10.439, 17.946], [2.212, 10.026, 17.438], [2.078, 6.903, 23.345], [0.667, 8.621, 17.838], [7.652, 8.715, 19.665], [4.738, 1.66, 22.244], [10.061, 8.659, 20.15], [6.176, 1.666, 23.767], [6.294, 7.881, 17.522], [9.795, 4.964, 20.112], [4.746, 8.654, 22.241], [3.818, 1.872, 13.643], [5.854, 10.41, 21.957], [3.61, 1.386, 15.593], [2.078, 3.407, 23.343], [5.86, 6.905, 21.943], [4.767, 9.029, 20.039], [5.245, 5.117, 16.507], [1.949, 2.32, 13.216], [5.619, 3.71, 18.623], [7.236, 7.01, 12.12], [1.183, 6.537, 14.144], [7.696, 3.236, 19.222], [7.746, 1.92, 12.114], [8.272, 6.005, 14.206], [1.341, 7.964, 16.034], [4.852, 8.749, 14.711], [6.68, 10.296, 13.459], [8.076, 4.303, 12.734], [6.088, 2.228, 14.173], [4.561, 0.166, 17.974], [4.211, 3.918, 14.413], [1.516, 2.001, 11.159], [5.295, 2.763, 16.482], [0.015, 2.922, 14.07], [5.916, 4.063, 12.72], [3.521, 8.273, 16.24]]}, "structure_after_r2SCAN": {"cell_angstrom": [10.5, 10.5, 29.0], "elements": "Si Si Si O Si O Si O O O O Si Si Si Si O O Si O Si Si O O Si O Si O O Si O O Si O Si O Si Si O Si Si Si O O O O O O O O Si O O O O Si O O O O O O O O O O O O O O O O O O Hf Hf O O O O O O O O O Hf O O O O O O O O Hf O O O Hf O Hf O O Hf O Hf Hf Hf O O O Hf O O Hf Hf O O Hf O O Hf Hf O O O Hf Hf O O Hf Hf O Hf O O O O Hf Hf O O Hf O O O O O O Lu Dy O Dy O O O O O O O Lu Dy Dy Lu Lu", "tags": "10111100011101110101110110100110100001000111000001010100100100000101011121111211211122212221211122121122112222222211222211212111121121211212122111111111111111111111", "positions_angstrom": [[5.739, 7.137, 11.308], [4.583, 10.281, 6.144], [4.585, 5.351, 14.908], [0.346, 0.345, 11.647], [3.13, 5.661, 11.146], [8.414, 3.77, 10.074], [7.96, 3.932, 8.529], [3.571, 0.845, 5.386], [2.392, 4.998, 7.648], [0.389, 1.682, 15.849], [5.922, 6.978, 9.709], [7.61, 8.257, 16.621], [2.43, 1.911, 5.902], [5.177, 9.449, 13.26], [4.618, 3.255, 10.341], [2.878, 1.02, 9.893], [4.439, 0.126, 7.746], [8.581, 3.202, 11.554], [9.932, 1.533, 7.402], [8.694, 7.642, 11.793], [9.827, 10.084, 10.712], [5.243, 8.547, 11.887], [4.771, 2.489, 8.924], [7.257, 1.22, 13.498], [5.993, 5.626, 14.143], [3.667, 1.329, 8.548], [3.076, 6.538, 9.782], [2.744, 3.464, 5.474], [8.448, 7.494, 6.7], [9.595, 2.84, 17.861], [3.994, 0.008, 12.954], [3.612, 7.319, 6.431], [3.164, 4.092, 10.562], [7.721, 10.218, 5.962], [0.664, 5.128, 5.782], [2.115, 6.365, 8.479], [6.062, 6.389, 8.169], [10.152, 3.003, 11.797], [2.249, 4.91, 6.023], [8.604, 1.15, 8.256], [9.87, 1.815, 5.798], [4.562, 2.432, 11.765], [0.666, 6.327, 9.126], [0.15, 8.93, 9.885], [9.361, 3.34, 5.461], [0.924, 1.578, 5.333], [7.606, 2.42, 8.071], [9.434, 7.773, 7.978], [8.337, 8.736, 5.66], [10.11, 7.497, 9.364], [4.711, 6.505, 7.309], [5.886, 4.17, 10.597], [7.852, 10.403, 7.575], [8.674, 9.24, 11.527], [9.651, 4.77, 6.204], [9.295, 4.494, 7.777], [9.079, 6.882, 10.428], [6.132, 10.405, 5.617], [3.072, 6.178, 5.374], [10.315, 4.954, 14.593], [4.128, 8.732, 5.844], [7.008, 7.414, 7.394], [8.808, 6.131, 5.87], [6.715, 4.896, 8.159], [2.352, 7.602, 7.44], [2.012, 5.882, 12.251], [8.712, 0.802, 5.219], [4.62, 6.022, 11.825], [2.51, 1.845, 7.53], [9.102, 0.7, 9.73], [7.35, 5.557, 18.806], [9.663, 7.194, 13.015], [8.462, 1.517, 23.542], [3.125, 10.236, 19.369], [6.058, 9.625, 18.599], [3.226, 2.988, 17.356], [1.856, 1.669, 18.989], [8.432, 3.268, 21.587], [4.287, 5.226, 19.893], [7.77, 7.715, 15.166], [0.777, 8.503, 23.615], [3.618, 6.834, 17.938], [8.576, 1.387, 14.494], [7.199, 0.775, 19.12], [4.586, 5.006, 22.071], [8.465, 8.51, 23.551], [8.429, 10.257, 21.595], [1.97, 8.528, 19.368], [5.706, 3.259, 21.775], [3.216, 1.51, 23.554], [8.434, 6.768, 21.586], [4.307, 1.451, 20.015], [0.462, 6.762, 21.786], [3.609, 3.207, 19.323], [0.505, 6.635, 18.597], [1.893, 4.456, 19.399], [3.217, 8.501, 23.542], [7.176, 6.759, 23.168], [9.722, 1.55, 20.056], [9.842, 5.014, 22.073], [7.314, 2.349, 16.897], [7.492, 9.892, 16.813], [7.17, 3.263, 23.168], [3.182, 6.739, 21.594], [8.941, 6.752, 19.353], [8.851, 10.204, 19.567], [9.842, 8.509, 22.084], [3.176, 10.262, 21.597], [3.177, 3.25, 21.588], [3.215, 4.997, 23.548], [9.842, 1.511, 22.08], [0.775, 1.512, 23.61], [0.772, 5.011, 23.606], [7.173, 10.261, 23.176], [5.437, 5.768, 18.242], [3.33, 6.356, 14.956], [0.454, 3.261, 21.789], [1.926, 10.257, 23.185], [6.026, 8.507, 23.599], [0.455, 10.258, 21.802], [2.099, 1.361, 16.819], [2.397, 6.51, 19.492], [6.021, 5.01, 23.597], [8.951, 7.698, 17.47], [8.462, 5.018, 23.538], [0.316, 3.163, 19.368], [8.885, 1.208, 16.576], [9.914, 10.306, 17.789], [2.102, 9.908, 17.317], [1.925, 6.753, 23.178], [0.541, 8.496, 17.698], [7.525, 8.584, 19.523], [4.585, 1.511, 22.077], [9.933, 8.523, 19.986], [6.023, 1.516, 23.6], [6.167, 7.786, 17.384], [9.656, 4.807, 19.946], [4.593, 8.505, 22.075], [3.759, 1.827, 13.535], [5.701, 10.26, 21.791], [3.545, 1.3, 15.472], [1.926, 3.257, 23.176], [5.708, 6.755, 21.777], [4.624, 8.889, 19.886], [5.161, 5.01, 16.418], [1.902, 2.31, 13.124], [5.509, 3.586, 18.502], [7.211, 6.964, 12.102], [1.138, 6.505, 14.075], [7.603, 3.114, 19.069], [7.689, 1.87, 12.031], [8.266, 5.937, 14.176], [1.274, 7.866, 15.919], [4.796, 8.728, 14.638], [6.639, 10.239, 13.374], [8.072, 4.22, 12.735], [6.044, 2.169, 14.097], [4.435, 0.007, 17.81], [4.173, 3.865, 14.33], [1.455, 1.982, 11.064], [5.211, 2.689, 16.349], [-0.024, 2.878, 13.996], [5.907, 4.026, 12.691], [3.472, 8.233, 16.169]]}, "notes_on_the_results": {"known_limit": "Where our DFT code holds a lanthanide's 4f shell in the core, it uses pslibrary's PAW files with an added f projector. That projector was set by agreement with VASP, so a repeat in VASP isn't wholly independent. "}, "run_times": ["melt and quench of 2 cells with the learned potential PET-MAD, 64 runs (164 atoms): 3,044 to 5,144 s each on 4 vCPUs (AMD EPYC).", "r²SCAN relaxation in our DFT code, 128 runs (164 atoms): 127 to 1,263 s each on 16 vCPUs (AMD EPYC, Intel Xeon).", "HSE06 single point in our DFT code, 4 runs (164 atoms): 567 to 900 s each on 16 vCPUs (AMD EPYC)."]}